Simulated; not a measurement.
{"formula": "Li3Sc3SnGe2", "space_group": "P-62m", "property": "band gap", "method": {"name": "HSE06, without phonons or spin–orbit coupling, but for the values that name the coupling", "program": "dft", "known_error": "In our tests HSE06 closed several narrow gaps, of up to 0.3 eV, and an optical one of 0.75 eV. A zero can also be false where the real crystal has a lower symmetry."}, "values": {"band_gap_eV": 0.0, "band_gap_with_spin_orbit_eV": 0.0}, "structure": {"cell": {"a": 6.741, "c": 4.172}, "sites": [["Li", "3f", 0.2427, 0, 0], ["Sc", "3g", 0.5476, 0, 0.5], ["Sn", "1b", 0, 0, 0.5], ["Ge", "2c", "1/3", "2/3", 0]], "relaxed_in": "r²SCAN", "starting_structure": "a calculated one from the Open Quantum Materials Database"}, "ground_state": {"method": "r²SCAN", "program": "dft", "energy_above_hull_meV_per_atom": 0, "band_gap_eV": 0.0, "band_gap_with_spin_orbit_eV": 0.0, "magnetic_order": "none"}, "notes_on_the_results": {"notes": ["When HSE06 is made self-consistent with spin–orbit coupling, any gap is still under 0.05 eV."]}, "run_times": {"this_property": ["HSE06 single point with band energies (9 atoms, 112 k-points, bands at 4 k-points): 31 s on 16 vCPUs (Intel Xeon).", "HSE06+SOC single point with band energies (9 atoms, 112 k-points, bands at 1 k-point): 1.7 min on 16 vCPUs (AMD EPYC).", "Together these used 35 vCPU-minutes."]}}